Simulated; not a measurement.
{"formula": "La2Y3Rh2", "space_group": "C2/m", "property": "Bader charges", "method": {"name": "r²SCAN, with Bader's analysis of the density", "program": "our DFT code", "known_error": "In our tests on over 100 crystals, our DFT code's and VASP's mean charges of an element differed by 0.01 e in the median, and by about 0.3 e at most, in perchlorates, where our DFT code's match a calculation with all the electrons."}, "notes": ["Sites are numbered by element in the order of the structure's list, and are given only where an element's atoms differ by 0.05 e or more.", "A Bader charge is not an oxidation state: in a salt it's usually smaller, and in an alloy it also counts how the atoms share the space.", "Our own script averages the atoms' charges, and gives any maximum of the density on a bond between two like atoms of a non-metal or metalloid to those atoms.", "Electrons between the atoms, as in an electride, count as an atom's unless the density has a maximum there."], "caution": "The crystal's structure or ground state is in some doubt; see the notes after the results.", "values": {"mean_charges_e": {"La": 0.72, "Y": 1.09, "Rh": -2.35}, "charges_of_unlike_sites_e": {"Y1": 1.16, "Y2": 1.06}, "mean_basin_volumes_Å3": {"La": 30.2, "Y": 23.0, "Rh": 34.2}}, "structure": {"cell": {"a": 12.432, "b": 3.806, "c": 9.263, "beta": 115.46}, "sites": [["La", "4i", 0.3286, 0, 0.1978], ["Y", "2a", 0, 0, 0], ["Y", "4i", 0.1173, 0, 0.4198], ["Rh", "4i", 0.3206, 0, 0.7552]], "relaxed_in": "r²SCAN", "starting_structure": "a calculated one from the Alexandria database"}, "ground_state": {"method": "r²SCAN", "program": "our DFT code", "energy_above_hull_meV_per_atom": 15, "magnetic_order": "ferromagnetic", "kind_of_order_is_decided_in_this_method": false}, "notes_on_the_results": {"notes": ["The remaining notes are on the crystal's structure and ground state.", "The magnetic order is undecided, since a rougher run with opposed spins, which are slight within the atomic spheres, ended near or below parallel spins and wasn't followed up. DFT often gives a metal weak moments that the real one lacks, so this one's may not be real."]}, "run_times": {"this_property": ["Our DFT code, r²SCAN single point with Bader charges (7 atoms, 432 k-points, spin-polarised): 64 s on 16 vCPUs (AMD EPYC)."]}}